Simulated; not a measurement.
{"material": "amorphous SiO₂/largely crystalline HfO₂ with an oxide layer of 50% Ba and 50% Te", "family": "dipole layers between amorphous silica and largely crystalline hafnia", "design": {"dopant": "Te", "codopant": "Ba", "share": 50}, "added_cations_1e14_per_cm2": {"Ba": 3.63, "Te": 3.63}, "method": "Learned potentials made this structure. NEP89 quenched the two films, and PET-MAD relaxed them, and then, with every mass set to 25 u, melted the middle of the stack at 5000 K, held it at 3200 K for 4.5 ps, cooled it to 1400 K in 9 ps and then to 100 K, and relaxed it. r²SCAN at 500 eV (PAW, Γ point, dipole correction) then relaxed it for up to 12 steps, towards 0.12 eV/Å. Atoms tagged 0 stayed where the potentials put them, and those tagged 2 moved as one body. The undoped stacks' and crystalline oxides' values were calculated beforehand in the DFT code, with the same PAW files. A threshold shift is the vacuum step of a blank, which is the same stack with a layer of HfO₂, less this stack's.", "check_against_measurements": "This method missed its check: for six elements, differences between mean shifts were 0.32 V off, where 0.25 was allowed and predicting no change gives 0.44. That supports a large change's direction, and not its size. The other quantities are unchecked. No measured shift was compared for Ba. No measured shift was compared for Te.", "limits": "There is no silicon channel, gate metal or fixed charge, and the layer was put at the interface by hand. The potentials have no explicit long-range electrostatics. PET-MAD's energies favour large dipoles more than r²SCAN's do, so it probably exaggerates differences between layers. The slab's free faces can set its gap. The melt's height is fixed by an assumed volume for each oxide, which the added thickness mostly repeats.", "note": "This is one small glass. Its step scatters from glass to glass by 0.6 to 1.2 V, depending on the layer, so only the mean of many is a prediction. A state's shares are as the DFT code divides it among the atoms, and another division would give other shares.", "zero_of_the_shifts": "The blank only adds HfO₂ to HfO₂, which should shift nothing, yet its vacuum step lies 0.26 ± 0.05 V from that of the stack with no layer, for an unknown cause. So the zero of these shifts is unsure by about that much, and those from the blank were mostly more negative than the measured ones.", "threshold_shift_of_all_cells_V": {"mean": -1.042, "standard_error": 0.08, "cells": 127, "mean_from_the_stack_with_no_layer": -0.766}, "r2SCAN": {"vacuum_step_hafnia_less_silica_eV": -1.576, "slab_gap_eV": 2.532, "highest_filled_state_shares": {"O": 0.92, "Si": 0.04, "Hf": 0.0, "Te": 0.01, "Ba": 0.04}, "lowest_empty_state_shares": {"O": 0.44, "Si": 0.0, "Hf": 0.04, "Te": 0.49, "Ba": 0.02}, "threshold_shift_V": -0.069, "largest_force_left_eV_per_angstrom": 1.157, "dopants": {"Ba": {"effective_coordination_number": 6.21, "oxygen_bond_angstrom": 2.745, "share_of_its_oxygens_on_Si": 0.48, "share_of_its_oxygens_on_Hf": 0.52}, "Te": {"effective_coordination_number": 3.44, "oxygen_bond_angstrom": 1.935, "share_of_its_oxygens_on_Si": 0.47, "share_of_its_oxygens_on_Hf": 0.47}}, "Si_O_Si_bridges": 42, "oxygens_on_one_Si": 12, "O_O_bonds": 0}, "structure_from_the_learned_potentials": {"cell_angstrom": [10.5, 10.5, 30.0], "elements": "O O O O O O Si Si Si O O O Si O Si Si Si Si O O O O O Si O O O Si O O Si O O O Si O O O Si O O Si O O O O O Si Si O Si O O O O O Si O O Si O Si O Si Si Si O O Si O O O O Hf Hf O Hf Hf O O Hf O O O Hf O O O O O O O Hf O Hf O O O O O Hf Hf O O O Hf Hf Hf O Hf O Hf O O O Hf O Hf O O O O O Hf O O O O O Hf O O Hf O Hf O O O Hf O O Hf Hf O O Te Ba O O Ba O O O O O O O Te O Te Ba O Ba Te", "tags": "11001100000011010001100001110101101101101100000100001011100001010101011112222112122221212122212121222122211211112112121221211112221211111111221211111111111111111111", "positions_angstrom": [[1.265, 4.984, 12.938], [2.823, 4.585, 10.174], [2.245, 6.961, 6.084], [9.739, 0.756, 5.297], [2.809, 2.25, 11.323], [0.314, 6.511, 18.589], [4.377, 3.445, 6.865], [8.325, 4.834, 6.646], [2.793, 5.748, 7.012], [3.972, 4.904, 6.233], [1.731, 2.239, 8.936], [9.006, 8.667, 5.625], [5.898, 8.828, 13.972], [5.035, 8.287, 12.634], [6.05, 4.673, 8.874], [9.823, 9.206, 11.274], [5.438, 9.182, 6.702], [8.047, 7.608, 6.422], [8.058, 1.578, 7.068], [4.057, 0.181, 10.212], [3.31, 7.095, 10.939], [2.16, 9.079, 7.835], [0.265, 2.458, 6.874], [9.608, 6.411, 8.657], [4.755, 3.789, 8.426], [7.075, 4.311, 10.106], [3.881, 5.923, 13.225], [1.574, 9.385, 13.377], [3.973, 8.956, 6.026], [8.687, 2.29, 15.427], [6.451, 1.424, 6.946], [8.99, 0.06, 11.569], [4.775, 1.183, 12.597], [10.213, 9.863, 7.504], [10.458, 4.207, 12.354], [0.509, 3.586, 10.956], [1.187, 9.284, 5.427], [5.252, 5.854, 9.748], [7.443, 0.304, 12.049], [9.506, 5.06, 7.758], [9.808, 3.066, 13.268], [1.962, 3.167, 10.315], [5.422, 9.258, 8.345], [1.712, 4.614, 7.484], [3.032, 2.526, 6.752], [6.487, 8.022, 6.295], [5.645, 2.652, 6.234], [3.628, 5.977, 9.809], [9.346, 2.083, 6.208], [3.34, 6.514, 8.325], [2.411, 8.58, 6.299], [6.914, 4.845, 7.493], [0.302, 9.376, 9.981], [8.411, 7.38, 8.031], [2.411, 10.377, 12.379], [0.216, 8.906, 12.575], [3.554, 0.799, 11.673], [0.404, 7.352, 8.428], [8.251, 6.157, 5.709], [1.647, 2.975, 7.506], [6.047, 0.08, 6.142], [3.715, 7.411, 12.474], [5.942, 1.275, 8.479], [8.3, 2.842, 13.931], [10.173, 9.781, 5.884], [5.492, 0.024, 9.447], [8.738, 3.546, 5.724], [6.593, 0.05, 10.674], [0.667, 8.96, 8.448], [7.559, 1.747, 12.86], [2.48, 7.987, 13.345], [7.111, 9.732, 13.24], [5.626, 8.823, 20.881], [2.087, 4.253, 23.17], [9.084, 4.247, 23.176], [0.335, 0.112, 22.879], [0.34, 6.836, 24.272], [7.498, 7.793, 20.498], [7.344, 6.244, 19.213], [7.338, 5.362, 22.892], [9.752, 2.845, 17.18], [7.338, 0.113, 22.885], [5.589, 5.693, 24.703], [0.319, 2.833, 22.688], [3.836, 1.584, 24.271], [0.065, 9.308, 19.022], [2.085, 0.444, 24.689], [9.516, 0.959, 17.707], [5.584, 2.881, 24.656], [2.097, 9.217, 21.064], [2.095, 8.136, 24.635], [3.854, 8.086, 22.683], [0.331, 1.585, 24.271], [4.044, 6.241, 19.464], [3.845, 6.838, 24.271], [4.438, 1.051, 19.676], [9.091, 8.134, 24.649], [3.038, 3.847, 14.649], [2.091, 5.697, 24.695], [2.078, 2.883, 24.638], [5.59, 9.498, 23.167], [0.382, 8.094, 20.557], [9.087, 0.438, 24.696], [3.839, 0.113, 22.877], [5.595, 8.135, 24.646], [7.438, 2.748, 20.473], [5.616, 10.144, 19.008], [5.59, 4.248, 23.179], [6.523, 7.615, 14.773], [3.735, 2.631, 20.519], [2.126, 4.107, 21.016], [9.087, 5.256, 19.34], [5.581, 0.438, 24.694], [6.01, 0.392, 17.168], [3.481, 1.252, 16.186], [7.334, 1.584, 24.278], [5.616, 3.551, 20.93], [9.086, 9.498, 23.169], [7.054, 0.923, 19.837], [9.093, 5.691, 24.7], [3.844, 2.834, 22.69], [1.922, 1.561, 20.314], [3.842, 5.36, 22.886], [8.918, 10.477, 19.365], [9.359, 1.553, 20.553], [2.4, 5.258, 17.044], [8.084, 3.499, 18.684], [9.077, 2.882, 24.654], [7.332, 2.831, 22.693], [2.088, 9.502, 23.163], [1.881, 6.772, 20.529], [0.336, 5.359, 22.886], [3.672, 7.94, 20.477], [3.326, 3.51, 18.749], [0.457, 2.751, 20.627], [9.003, 9.255, 21.083], [9.344, 5.034, 16.951], [4.989, 9.816, 14.883], [2.352, 5.318, 19.146], [3.957, 8.988, 18.806], [0.334, 8.084, 22.686], [7.342, 6.838, 24.278], [3.102, 3.306, 16.717], [7.344, 8.083, 22.688], [1.122, 2.61, 16.706], [2.358, 5.533, 14.401], [5.307, 3.568, 12.438], [9.288, 5.379, 12.471], [9.304, 6.758, 20.729], [9.098, 10.001, 15.333], [9.452, 5.845, 10.122], [1.114, 9.773, 14.835], [7.292, 4.074, 14.003], [5.095, 3.251, 16.369], [9.023, 4.101, 21.052], [7.467, 9.05, 18.926], [8.685, 8.015, 11.188], [5.281, 1.206, 15.619], [0.251, 3.864, 18.956], [8.027, 6.166, 11.308], [2.025, 0.104, 18.025], [9.09, 7.752, 16.601], [6.635, 5.552, 16.338], [10.486, 6.576, 16.696]]}, "structure_after_r2SCAN": {"cell_angstrom": [10.5, 10.5, 30.0], "elements": "O O O O O O Si Si Si O O O Si O Si Si Si Si O O O O O Si O O O Si O O Si O O O Si O O O Si O O Si O O O O O Si Si O Si O O O O O Si O O Si O Si O Si Si Si O O Si O O O O Hf Hf O Hf Hf O O Hf O O O Hf O O O O O O O Hf O Hf O O O O O Hf Hf O O O Hf Hf Hf O Hf O Hf O O O Hf O Hf O O O O O Hf O O O O O Hf O O Hf O Hf O O O Hf O O Hf Hf O O Te Ba O O Ba O O O O O O O Te O Te Ba O Ba Te", "tags": "11001100000011010001100001110101101101101100000100001011100001010101011112222112122221212122212121222122211211112112121221211112221211111111221211111111111111111111", "positions_angstrom": [[1.608, 4.486, 13.564], [3.001, 4.53, 10.141], [2.245, 6.961, 6.084], [9.739, 0.756, 5.297], [3.012, 2.2, 11.269], [0.519, 5.617, 17.994], [4.377, 3.445, 6.865], [8.325, 4.834, 6.646], [2.793, 5.748, 7.012], [3.972, 4.904, 6.233], [1.731, 2.239, 8.936], [9.006, 8.667, 5.625], [6.461, 8.359, 13.299], [5.398, 7.996, 12.105], [6.05, 4.673, 8.874], [10.093, 9.17, 11.276], [5.438, 9.182, 6.702], [8.047, 7.608, 6.422], [8.058, 1.578, 7.068], [4.214, 0.105, 10.306], [3.272, 7.051, 10.86], [2.16, 9.079, 7.835], [0.265, 2.458, 6.874], [9.608, 6.411, 8.657], [4.755, 3.789, 8.426], [6.914, 3.96, 10.005], [4.226, 5.806, 12.983], [1.864, 9.232, 13.362], [3.973, 8.956, 6.026], [8.903, 1.601, 14.956], [6.451, 1.424, 6.946], [9.29, 0.056, 11.445], [4.888, 1.089, 12.711], [10.213, 9.863, 7.504], [10.838, 4.207, 12.545], [0.821, 3.698, 11.093], [1.187, 9.284, 5.427], [5.333, 5.908, 9.712], [7.716, 0.276, 11.763], [9.506, 5.06, 7.758], [9.964, 3.029, 13.158], [2.136, 3.143, 10.303], [5.422, 9.258, 8.345], [1.712, 4.614, 7.484], [3.032, 2.526, 6.752], [6.487, 8.022, 6.295], [5.645, 2.652, 6.234], [3.714, 5.952, 9.764], [9.346, 2.083, 6.208], [3.34, 6.514, 8.325], [2.411, 8.58, 6.299], [6.914, 4.845, 7.493], [0.527, 9.373, 9.991], [8.411, 7.38, 8.031], [2.488, 10.415, 12.44], [0.463, 8.806, 12.576], [3.69, 0.758, 11.732], [0.404, 7.352, 8.428], [8.251, 6.157, 5.709], [1.647, 2.975, 7.506], [6.047, 0.08, 6.142], [3.97, 7.272, 12.285], [5.942, 1.275, 8.479], [8.499, 2.563, 13.693], [10.173, 9.781, 5.884], [5.566, -0.002, 9.411], [8.738, 3.546, 5.724], [6.815, -0.018, 10.469], [0.667, 8.96, 8.448], [7.717, 1.728, 12.48], [2.91, 7.982, 13.254], [7.355, 9.684, 12.907], [5.936, 7.789, 20.244], [2.424, 3.167, 22.503], [9.421, 3.161, 22.509], [0.672, -0.975, 22.211], [0.678, 5.75, 23.604], [7.818, 6.81, 19.87], [7.619, 5.237, 18.621], [7.675, 4.276, 22.224], [10.133, 1.969, 16.567], [7.675, -0.973, 22.218], [5.927, 4.606, 24.035], [0.657, 1.747, 22.02], [4.174, 0.497, 23.604], [0.366, 8.311, 18.323], [2.422, -0.643, 24.021], [9.89, 0.102, 17.144], [5.921, 1.795, 23.989], [2.42, 8.167, 20.36], [2.432, 7.05, 23.967], [4.191, 6.999, 22.016], [0.668, 0.498, 23.603], [4.265, 5.256, 18.662], [4.182, 5.752, 23.604], [4.748, 0.106, 18.958], [9.428, 7.048, 23.981], [4.149, 3.772, 14.499], [2.428, 4.61, 24.027], [2.416, 1.797, 23.97], [5.928, 8.412, 22.5], [0.686, 7.071, 19.869], [9.424, -0.648, 24.029], [4.177, -0.973, 22.209], [5.932, 7.048, 23.979], [7.754, 1.715, 19.835], [5.952, 9.175, 18.4], [5.927, 3.161, 22.512], [7.633, 7.15, 13.429], [4.06, 1.666, 19.822], [2.452, 3.09, 20.35], [9.381, 4.26, 18.758], [5.919, -0.648, 24.027], [6.505, -0.395, 16.712], [3.912, 0.379, 15.542], [7.671, 0.498, 23.611], [5.938, 2.55, 20.268], [9.423, 8.411, 22.502], [7.375, -0.148, 19.369], [9.43, 4.605, 24.033], [4.182, 1.748, 22.023], [2.253, 0.574, 19.637], [4.179, 4.274, 22.219], [9.251, 9.489, 18.728], [9.694, 0.526, 19.927], [2.477, 4.377, 16.4], [8.415, 2.512, 18.074], [9.415, 1.795, 23.987], [7.67, 1.745, 22.026], [2.426, 8.416, 22.496], [2.184, 5.73, 19.922], [0.674, 4.273, 22.218], [3.987, 6.919, 19.79], [3.587, 2.584, 18.041], [0.774, 1.722, 19.978], [9.355, 8.23, 20.411], [9.589, 4.142, 16.401], [5.681, 8.714, 14.667], [2.521, 4.33, 18.524], [4.322, 7.987, 18.133], [0.672, 6.998, 22.018], [7.68, 5.752, 23.611], [3.469, 2.391, 16.036], [7.681, 6.996, 22.021], [1.504, 1.785, 15.988], [3.038, 5.291, 14.548], [5.635, 3.505, 12.026], [9.957, 5.615, 12.654], [9.593, 5.736, 20.138], [9.27, 9.201, 14.942], [9.515, 5.871, 10.153], [1.354, 9.375, 14.851], [7.541, 3.804, 13.982], [5.575, 2.193, 16.108], [9.36, 3.053, 20.413], [7.792, 8.057, 18.286], [8.905, 8.037, 11.266], [5.781, 0.457, 15.171], [0.602, 2.945, 18.334], [8.405, 6.24, 11.698], [2.37, -0.849, 17.339], [9.065, 6.767, 16.067], [6.74, 4.794, 16.15], [10.571, 5.749, 16.117]]}, "run_times": ["melt and quench of 2 cells with the learned potential PET-MAD, 64 runs (164 atoms): 2,436 to 5,922 s each on 4 vCPUs (AMD EPYC, Intel Xeon).", "r²SCAN relaxation, 127 runs (164 atoms): 134 to 1,048 s each on 16 vCPUs (AMD EPYC, Intel Xeon).", "HSE06 single point, 4 runs (164 atoms): 400 to 877 s each on 16 vCPUs (AMD EPYC, Intel Xeon)."]}